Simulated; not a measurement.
{"formula": "SmYBr3", "space_group": "C2/m", "property": "band gap", "method": {"name": "HSE06, without phonons or spin–orbit coupling", "program": "our DFT code", "known_error": "In our tests on six semiconductors with 4f electrons in the core, HSE06's gap was narrower than the measured one, mostly an edge of absorption, by 0.35 eV on average and by up to 0.6."}, "notes": ["HSE06's band edges were sought on its k-mesh, at points where the ground state's bands lie at or near their edges, and where its own levels pointed to a narrower gap. So a place that symmetry doesn't fix is usually taken from those bands, and is only rough.", "Real 4f levels can lie within the gap, and absorb light below it.", "Coordinates of k are in the reciprocal axes of the conventional cell.", "The remaining notes are on the crystal's structure and ground state.", "Sm is calculated as trivalent, with its 4f electrons held in the core, so their moment and levels are left out. Its PAW file is pslibrary's, regenerated with an added f projector that was set by agreement with VASP.", "Sm's empty 4f level may really lie below the conduction band, and narrow the gap. Sm is really divalent in salts such as its diiodide, but is held trivalent here. This crystal's salt-forming anions can't take three electrons from each Sm, so it may really hold Sm²⁺, with another gap, volume and energy, or lie above a mixture that does."], "caution": "The crystal's structure or ground state is in some doubt; see the notes after the results.", "structure": {"cell": {"a": 16.291, "b": 3.937, "c": 10.785, "beta": 119.04}, "sites": [["Sm", "4i", 0.1362, 0, 0.2887], ["Y", "4i", 0.4174, 0, 0.0484], ["Br", "4i", 0.0498, 0, 0.7357], ["Br", "4i", 0.2269, 0, 0.1159], ["Br", "4i", 0.3437, 0, 0.4869]], "relaxed_in": "r²SCAN+rVV10", "starting_structure": "a calculated one from the Alexandria database"}, "values": {"band_gap_eV": 1.1, "gap_type": "indirect", "valence_top_at": "near k = (0, 0.22, 0)", "conduction_bottom_at": "near k = (0, 0.41, 0)", "least_direct_gap_eV": 1.21, "least_direct_gap_at": "Γ"}, "ground_state": {"method": "r²SCAN+rVV10", "program": "our DFT code", "energy_above_hull_meV_per_atom": 0, "band_gap_eV": 0.74, "magnetic_order_without_4f_moments": "none"}, "notes_on_the_results": {"notes": ["At their nearest, the two edges' k-points lie 0.30 Å⁻¹ apart.", "The remaining notes are on the crystal's structure and ground state.", "The crystal's strongest bonds, judged by their lengths, formed layers before its relaxation, and now form a three-dimensional network."]}, "run_times": {"this_property": ["Our DFT code, HSE06 single point with band energies (10 atoms, 81 k-points, bands at 10 k-points): 5.1 min on 16 vCPUs (Intel Xeon)."]}}